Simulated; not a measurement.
{"formula": "Zr2Ni2Sn", "space_group": "P4_2/mnm", "property": "Mössbauer parameters", "of": {"nucleus": "119Sn"}, "method": {"name": "r²SCAN", "program": "dft", "known_error": "In our tests its isomer shifts missed 27 measured ones by 0.12 mm/s on average, and its splittings were typically a quarter off, and too large for tin(II)."}, "notes": ["The parameters are for atoms at rest. Velocities are for the γ ray of 23.87 keV. The splitting has the sign of eQVzz, for the excited level's tabulated quadrupole moment Q of −132 mb (Stone, IAEA, INDC(NDS)-0833, 2021).", "The isomer shift is against CaSnO₃ or SnO₂, from the density at the nucleus by a straight line that is fitted to the measured shifts of 27 sites. How well it ranks similar crystals hasn't been tested.", "Spin–orbit coupling is left out, which can move the gradients at and beside Sn. In our tests it moved some heavy elements' by next to nothing, and Bi's in Bi₂Se₃ by over half."], "structure": {"cell": {"a": 7.067, "c": 6.82}, "sites": [["Zr", "4f", 0.1556, 0.1556, 0], ["Zr", "4g", 0.3178, 0.6822, 0], ["Ni", "8j", 0.3743, 0.3743, 0.215], ["Sn", "4d", 0, 0.5, 0.25]], "relaxed_in": "r²SCAN", "starting_structure": "a calculated one from the Materials Project"}, "values": {"sites": {"Sn": {"isomer_shift_mm_per_s": 1.53, "quadrupole_splitting_mm_per_s": -0.98, "Vzz_1e21_V_per_m2": 11.8, "asymmetry": 0, "Vzz_axis": "along c"}}}, "ground_state": {"method": "r²SCAN", "program": "dft", "energy_above_hull_meV_per_atom": 37, "magnetic_order": "none"}, "notes_on_the_results": {"notes": ["By Löwdin's projections, Sn's valence shell holds 1.35 s and 3.15 p electrons, of which the p orbital along the axis of Vzz holds 0.93 electrons, and the two across it 1.11 each on average. These counts move charge from anions to cations, so they compare only between sites with like neighbours, and to about 0.03 electron. In our tests an imbalance of under 0.2 electron followed the gradient poorly. In a few test crystals an s electron was worth about +3.6 mm/s of shift, and a p electron −0.4."]}, "run_times": {"this_property": ["r²SCAN single point with electric field gradients, 2 runs (20 atoms): 15 s (250 k-points) and 29 s (588 k-points) on 16 vCPUs (AMD EPYC).", "r²SCAN single point (20 atoms, 250 k-points): 22 s on 16 vCPUs (AMD EPYC).", "Together these used 18 vCPU-minutes."]}}